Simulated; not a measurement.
{"formula": "BiSI", "space_group": "Pnma", "property": "a U for most anions' p and metals' d shells, and the gap", "method": {"name": "ACBN0, starting from the crystal as relaxed in r²SCAN+rVV10", "program": "Octopus 16.4; Quantum ESPRESSO 7.5", "run_in": "PBEsol+U by ACBN0", "as_run": ["Octopus calculated a U, less its J, for each shell below, from its own orbitals and occupations by ACBN0, self-consistently in PBEsol, without spin or spin–orbit coupling and with no atom moved."], "by_quantity": ["band gap: PBEsol with ACBN0's U's"], "in_general": "ACBN0 gives most anions' p shells and most metals' filled or filling d shells a U, from their Hartree–Fock energy, self-consistently in PBEsol without spin–orbit coupling. Its orbitals aren't orthogonalised, which can change gaps by 1 eV. A magnet starts from its ground state's order, and its orbitals' states aren't searched. On 67 crystals, four magnetic, our tests missed measured gaps by 0.5 eV on average, and by up to 2.4. Octopus calculates the U's and the bands, and Quantum ESPRESSO checks the gap with the same U's. Our own scripts read the gaps from them."}, "notes": ["Octopus calculated a U, less its J, for each shell below, from its own orbitals and occupations by ACBN0, self-consistently in PBEsol, without spin or spin–orbit coupling and with no atom moved.", "The band edges were sought on the k-mesh, and at the ground state's own edges and nearest valleys."], "values": {"band_gap_by_ACBN0_in_eV": 1.94, "mean_U_of_the_most_electronegative_anion's_p_shell_by_ACBN0_in_eV": 1.5}, "structure": {"cell": {"a": 8.578, "b": 4.174, "c": 10.357}, "sites": [["Bi", "4c", 0.1298, 0.25, 0.1232], ["S", "4c", 0.3409, 0.25, 0.4521], ["I", "4c", 0.5094, 0.25, 0.8287]], "relaxed_in": "r²SCAN+rVV10", "starting_structure": "a measured one from the Crystallography Open Database"}, "notes_on_the_results": {"notes": ["Hubbard U: Bi 5d 15.60, I 5p 1.49 and S 3p 1.37 eV. No other shell gets one. A state counts towards a U by its share on that shell, so the U is smaller, often by half, where the shell's band mixes with another.", "Band gap: those U's give 1.94 eV (Quantum ESPRESSO, which checks it, gives 1.94 eV). It is indirect, and the least direct one is 1.96 eV. In plain PBEsol, on the same structure, the gap is 1.67 eV."]}, "run_times": {"this_calculation": ["Octopus, PBEsol ACBN0 self-consistent DFT+U ground state with a second run without U (12 atoms, 16 k-points, 26×52×62 real-space grid): 24 min on 16 vCPUs (AMD EPYC)."]}}